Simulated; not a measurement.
{"formula": "Rb3AgNi2F9", "space_group": "C2/m", "property": "refractive index and optical absorption", "method": {"name": "r²SCAN+U by independent particles, moved to HSE06's gap, without excitons, local fields, phonons or spin–orbit coupling", "program": "dft", "known_error": "We have no test on magnets, and in our tests on 54 other crystals with direct gaps over 1.2 eV, it missed the refractive index measured below the gap by 3% on average."}, "notes": ["The onsets share the error of HSE06's gap. In our tests on 44 magnetic insulators of 3d metals, HSE06 missed the measured gap, mostly an edge of absorption, by 0.7 eV on average, and was usually too wide.", "The remaining notes are on the crystal's structure and ground state.", "r²SCAN+U can choose the wrong magnetic order, or give one to a crystal that really has none."], "caution": "Some of these results are doubtful; see the notes after them.", "structure": {"cell": {"a": 10.329, "b": 5.814, "c": 7.26, "beta": 92.51}, "sites": [["Rb", "2a", 0, 0, 0], ["Rb", "4i", 0.3293, 0, 0.6663], ["Ag", "2c", 0, 0, 0.5], ["Ni", "4i", 0.3367, 0, 0.1552], ["F", "2b", 0, 0.5, 0], ["F", "4e", 0.25, 0.25, 0], ["F", "4i", 0.1894, 0, 0.3143], ["F", "8j", 0.0793, 0.259, 0.6806]], "relaxed_in": "r²SCAN+U (U = 2.4 eV on Ni)", "starting_structure": "a calculated one from the Alexandria database"}, "values": {"refractive_index_at_long_wavelengths": 1.75, "electronic_permittivity": 3.06, "refractive_index_at_589_nm": 2.04, "refractive_index_at_589_nm_by_polarisation": {"at 42° from c": 1.76, "at 44° from a": 2.14, "along b": 2.22}, "birefringence_at_long_wavelengths": 0.219, "birefringence_at_589_nm": 0.462, "abbe_number": null, "onset_of_direct_absorption_at_1_per_μm_eV": 1.96, "onset_above_band_gap_eV": 0.01, "onset_of_direct_absorption_at_10_per_μm_eV": 2.37, "direct_absorption_at_589_nm_per_μm": 4.5, "efficiency_of_an_ideal_solar_cell_0.5_μm_thick_by_direct_absorption_percent": 23.2}, "ground_state": {"method": "r²SCAN+U", "program": "dft", "energy_above_hull_meV_per_atom": 8, "magnetic_order": "antiferromagnetic"}, "notes_on_the_results": {"notes": ["Every transition is moved up by 1.28 eV, which makes the least direct gap 1.96 eV, as in HSE06. That is also its band gap, to within 0.02 eV.", "The transition across r²SCAN+U's least direct gap is weak: its Kane energy 2|p|²/m is 0.21 eV, as a mean over polarisations. No transition at that point up to 3.0 eV higher has a mean Kane energy of 1 eV.", "Some polarisation reaches 1 per μm at 1.96 eV, and at 2.16 eV all of them do, a spread of 0.20 eV. The first polarisation lies at 46° from c and the last at 41° from c, 87° apart.", "Up to 9 eV, the mean ε₂, smoothed by 0.1 eV, has 5 peaks, of which the lowest in energy and the most prominent are 2.2 at 2.5 eV, 2.7 at 3.5 eV, 0.76 at 6.1 eV and 1.0 at 6.6 eV.", "Light of 589 nm lies above the direct gap, so the index there is the real part of a complex one, which we haven't tested and which can change fast with the wavelength. The mean index doesn't rise from 656 nm to 486, where it is 1.99 and 1.49, so it has no Abbe number.", "Sunlight (AM1.5G) offers 15.6 mA/cm² above the band gap of 1.95 eV, of which a film 500 nm thick on a mirror, with no reflection at its front, absorbs 15.3. With only the radiative loss of a perfect absorber with that gap, a film's efficiency would be 23.2%. That is as uncertain as the absorption near the edge.", "The shift exceeds the gap that it corrects, so the strength of the absorption near the edge is uncertain. Where that absorption is strong, the index is uncertain too, even at long wavelengths. In a magnet one shift for all transitions is crude, and those within an ion's own shell, which colour many such crystals, are missing.", "The remaining notes are on the crystal's structure and ground state.", "The crystal's relaxation began in space group P-3m1 with 15 atoms in the primitive cell, and didn't keep that symmetry.", "The pattern of the opposed spins is in doubt, since the order that was lowest in rougher runs seems to lack a change of structure by which the ground state gained.", "Against the structure on which the magnetic orders were first compared, the lowest one's relaxation strains the crystal by up to 3.1% and shifts atoms by up to 0.13 Å.", "The crystal has moments on Ag, which has no U, and in our tests on such compounds the gap in r²SCAN+U was typically a third of HSE06's."]}, "run_times": {"this_property": ["HSE06 single point with band energies (30 atoms, 18 k-points, bands at 8 k-points, spin-polarised): 94 s on 16 vCPUs (Intel Xeon).", "r²SCAN+U single point with independent-particle optics (30 atoms, 288 k-points, 257 bands, k·p interpolation between the k-points, spin-polarised): 8.1 min on 16 vCPUs (Intel Xeon).", "r²SCAN+U single point with independent-particle optics (30 atoms, 288 k-points, 1 k-point for the optics, 59 empty bands, spin-polarised): 7.9 min on 16 vCPUs (Intel Xeon).", "Together these used 4.7 vCPU-hours."]}}